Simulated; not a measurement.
{"formula": "LiBiO2", "space_group": "Ibam", "property": "relaxed structure and formation energy", "method": {"name": "r²SCAN+rVV10", "program": "dft", "known_error": "On layered crystals in our tests, it missed measured formation enthalpies by 0.08 eV per atom and volumes by 1.9% on average. Its competing phases and elements may have used any of our builds. Put on one zero, their energies agreed within 0.13 meV per atom in nine of ten, but about one magnetic run in fifty ended in another state."}, "notes": ["The values with spin–orbit coupling rest on a further run, with no atom moved. All the others leave it out. In our tests on four compounds of Pb, formation energies lay 0.12 eV per atom below measured enthalpies on average without the coupling, and 0.03 below with it.", "The hull is built from a list of measured and predicted phases of these elements, in the same method. Most of those were relaxed by a learned potential and then loosely by DFT, which in a few left the potential's cell as it was.", "Without spin–orbit coupling, which lowers free atoms of Tl, Pb, Bi and Po, the cohesive energy is too high.", "A label such as O1 counts that element's sites, in the structure's order.", "The formation energy is relative to bcc Li, rhombohedral Bi and O₂ molecules.", "Without spin–orbit coupling, a wide gap in r²SCAN+rVV10 of an oxide of Bi is typically within about 10% of the measured edge of absorption.", "With spin–orbit coupling a gap in r²SCAN+rVV10 is usually too narrow, so it needn't be nearer the real one than the gap without."], "caution": "Some of these results are doubtful; see the notes after them.", "values": {"formation_energy_eV_per_atom": -1.635, "energy_above_hull_meV_per_atom": 0, "cohesive_energy_eV_per_atom": 4.1, "band_gap_eV": 2.56, "gap_is_direct": false, "least_direct_gap_eV": 2.59, "density_g_per_cm3": 7.35, "volume_Å3_per_atom": 13.99, "magnetic_order": "none", "formation_energy_with_spin_orbit_eV_per_atom": -1.544, "band_gap_with_spin_orbit_eV": 2.41, "least_direct_gap_with_spin_orbit_eV": 2.42, "dimensions_of_bonding": 2, "is_polar": false, "nearest_neighbours_Å": {"Li–O": 1.96, "Bi–O": 2.04}, "neighbours": {"Li": "4 O (2 at 1.96 and 2 at 1.97 Å) [LiO₄, with angles of 95, 107, 126 and 129°]", "Bi": "4 O (1 at 2.04, 1 at 2.10 and 2 at 2.38 Å, the nearest two 95° apart) [BiO₄, all to one side, with angles of 78, 93, 95 and 156°]", "O1": "3 Bi (1 at 2.10 and 2 at 2.38 Å)", "O2": "4 Li (2 at 1.96 and 2 at 1.97 Å) and 1 Bi at 2.04 Å"}, "shortest_distances_of_other_pairs_Å": {"Li–Li": 2.33, "Li–Bi": 3.37, "Bi–Bi": 3.48}, "lowest_mixture_of_other_formulas": [{"formula": "Li3BiO3", "space_group": "P-1", "share_of_atoms": 0.583, "formation_energy_eV_per_atom": -1.817, "structure_is_from": "the Materials Project"}, {"formula": "Bi2O3", "space_group": "P2_1/c", "share_of_atoms": 0.417, "formation_energy_eV_per_atom": -1.346, "structure_is_from": "the Materials Project"}], "energy_above_that_mixture_meV_per_atom": -15}, "measured": ["Measured: volume 14.51 Å³/atom (diffraction)."], "structure": {"cell": {"a": 5.301, "b": 18.138, "c": 4.658}, "sites": [["Li", "8g", 0, 0.2488, 0.25], ["Bi", "8j", 0.2434, 0.0896, 0], ["O", "8j", 0.153, 0.9167, 0], ["O", "8j", 0.2462, 0.7021, 0]], "relaxed_in": "r²SCAN+rVV10", "before_relaxation": {"source": "a calculated one from the Materials Project", "space_group": "Ibam", "cell": {"a": 5.315, "b": 18.27, "c": 4.667}, "sites": [["Li", "8g", 0, 0.2494, 0.25], ["Bi", "8j", 0.2428, 0.0896, 0], ["O", "8j", 0.1552, 0.9179, 0], ["O", "8j", 0.2474, 0.7022, 0]]}}, "notes_on_the_results": {"notes": ["A learned potential took the relaxation's first steps, and DFT finished it. Its relaxation looked for no distortion of lower symmetry, except any that an order of spins or orbitals brings. A separate calculation of its harmonic phonons, in the same method, gave an imaginary mode. That may mean that the crystal would distort at 0 K. These values are for the structure as given.", "Through its 4 O, Li shares edges with 4 Li, and corners with 4 Li (Li–O–Li 128°) and 4 Bi. Through its 4 O, Bi shares edges with 2 Bi, and corners with 4 Li and 2 Bi (Bi–O–Bi 156°).", "The strongest bonds, judged by their lengths, form layers, and the shortest contact between those is Bi–O at 3.17 Å.", "Another structure of this formula, one from the Materials Project in space group C2/c, lies 4 meV per atom below the crystal, which counts as a tie, and its volume is about 2% larger.", "The relaxed crystal is itself among the listed phases, one from the Materials Project, and the Materials Project or the COD lists a sample in its space group.", "No moments survive from a start with parallel spins.", "The band gap is indirect, from a point near k = (0.52, 0, 0.37) to a point near k = (0.5, 0.4, 0.32). At their nearest, the two edges' k-points lie 0.15 Å⁻¹ apart. The least direct gap lies at a point near k = (0.5, 0, 0.34). Here k is in the reciprocal axes of the conventional cell."]}, "run_times": {"relaxation_and_ground_state": ["r²SCAN+rVV10 single point, 2 runs (16 atoms): 6 s (48 k-points, spin-polarised) and 9 s (36 k-points) on 4 vCPUs (AMD EPYC).", "r²SCAN+rVV10 relaxation (16 atoms, 48 k-points, 12 steps): 35 s on 4 vCPUs (Intel Xeon Platinum 8488C).", "r²SCAN+rVV10 relaxation (16 atoms, 160 k-points, 2 steps): 6 s on 16 vCPUs (AMD EPYC).", "r²SCAN+rVV10 single point with band energies, 3 runs (16 atoms, 48 k-points): from 6 s (bands at 40 k-points) to 8 s (bands at 80 k-points) on 16 vCPUs (AMD EPYC), summing to 20 s.", "r²SCAN+rVV10 single point with band energies (16 atoms, 48 k-points, bands at 15 k-points): 11 s on 4 vCPUs (AMD EPYC).", "r²SCAN+rVV10+SOC single point with band energies, 2 runs (16 atoms, 36 k-points): 11 s (bands at 14 k-points) and 12 s (with a search for the band edges over many further k-points) on 16 vCPUs (AMD EPYC).", "Together these used 17 vCPU-minutes."]}}